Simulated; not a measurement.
{"material": "amorphous Si₆₈Al₂₂Ti₁₀ oxide", "family": "silicate glasses and oxynitrides", "design": {"base": "Si", "second": "Ti", "second_percent": 10, "third": "Al", "third_percent": 22, "fourth": null, "fourth_percent": 0, "nitrogen": 0}, "nominal_atomic_percent": {"Al": 7.61, "O": 65.4, "Si": 23.53, "Ti": 3.46}, "method": "One cell of this glass, which learned potentials quenched from the melt and DFT then relaxed. One cell's values scatter about the glass's. Springs kept the hot anions from pairing. So fast a quench leaves more disorder than a real glass has, and the composition may really crystallise or unmix. VASP then calculated the cells in r²SCAN+rVV10 at one k-point, without spin. A cell counts as relaxed if no force is over 0.15 eV/Å. A learned potential proposes how the ions follow a strain or a field, and directions in which it slides are pinned. That can leave one cell's modulus a fifth too high. The moduli are Voigt's averages, an upper bound. Neighbours are counted within 1.32 times the cation's usual distance to its three nearest anions, and their means are over the cations. The mean bond length averages each kind of bond's median. The formation energy is from the elements' crystals and molecules, whose runs had their own cutoff and k-meshes, with no correction. The electrons' responses are plain r²SCAN's. The spectrum is of independent electrons on a finer mesh, with the empty bands raised by HSE06's shift. Tauc's line is fitted where α is 30,000 to 100,000 per cm, and no gap is given where it ends well below the cells' lowest transitions. The index is at 633 nm, from ε∞ in a finite field, with that spectrum's dispersion.", "check_against_measurements": {"summary": "Against measurements on dense films and bulk glasses of oxides and oxynitrides, this method's mean error, and its root-mean-square error in a change, were: density 1% low and 5% (45 cases); Young's modulus 18% low and 21% (29 cases); index 1% high and 3% (34 cases); dielectric constant κ 3% low and 37% (76 cases); Tauc gap 13% low and 23% (31 cases, and 1 with no value). Over amorphous materials of all sorts, they were 1% high and 2% for 50 bond lengths, and 1% high and 13% for 53 coordination numbers. No formation energy or thermal conductivity was compared.", "properties": {"density": {"bar": "met", "least_change_taken_as_resolved": "12%"}, "Young's modulus": {"bar": "missed, with an error in a change of 21% (23% among films), against a bar of 11% and 64% for predicting no change", "least_change_taken_as_resolved": "26%"}, "refractive index": {"bar": "missed, with an error in a change of 4.1% among films, against a bar of 3.5% and 19% for predicting no change", "least_change_taken_as_resolved": "7%"}, "dielectric constant κ": {"bar": "missed, with an error in a change of 37% (45% among films), against a bar of 15% and 90% for predicting no change", "least_change_taken_as_resolved": "57%"}, "Tauc gap": {"bar": "missed, with an error in a change of 23%, against a bar of 9% and 39% for predicting no change", "least_change_taken_as_resolved": "26%"}, "mean bond length": {"bar": "missed, with an error in a change of 2.7% among films, against a bar of 2% and 22% for predicting no change", "least_change_taken_as_resolved": "4%"}, "mean coordination number": {"bar": "missed, with an error in a change of 13% (15% among films), against a bar of 10% and 69% for predicting no change", "least_change_taken_as_resolved": "17%"}}}, "atoms_in_the_cell": {"Al": 8, "O": 68, "Si": 24, "Ti": 4}, "density_g_per_cm3": 2.441, "youngs_modulus_gpa": 71.687, "mean_coordination": 4.111, "mean_bond_length_angstrom": 1.674, "formation_energy_ev_per_atom": -3.043, "static_dielectric_constant": 5.119, "refractive_index": 1.564, "tauc_gap_ev": 4.652, "bulk_modulus_gpa": 46.897, "shear_modulus_gpa": 28.785, "electronic_dielectric_constant": 2.406, "hse06_gap_between_levels_at_gamma_ev": 4.681, "failures": [], "structure_from_the_learned_potential": {"cubic_cell_side_angstrom": 11.41, "positions_angstrom": {"Al": [[0.446, 3.993, 4.713], [9.716, 10.865, 3.025], [3.003, 8.812, 6.364], [7.34, 8.483, 3.378], [10.397, 7.967, 7.661], [0.511, 9.963, 0.923], [7.996, 3.573, 7.489], [4.584, 2.592, 7.33]], "O": [[10.68, 6.304, 8.095], [0.768, 4.57, 0.615], [0.971, 2.868, 5.899], [10.898, 10.446, 6.703], [9.764, 3.745, 7.537], [8.951, 8.753, 8.062], [6.075, 3.024, 1.589], [1.367, 7.509, 4.104], [7.805, 4.636, 2.843], [5.775, 3.901, 7.22], [1.018, 8.568, 1.791], [7.648, 5.246, 8.007], [8.267, 7.51, 2.33], [4.611, 8.634, 5.372], [10.976, 8.06, 5.861], [7.964, 10.266, 3.319], [5.746, 3.612, 4.103], [0.595, 8.321, 8.408], [2.472, 7.166, 6.779], [6.43, 9.13, 7.336], [5.693, 8.498, 2.845], [9.784, 5.612, 0.894], [5.153, 5.543, 9.112], [10.19, 3.617, 4.202], [10.068, 3.019, 0.828], [4.02, 1.214, 1.659], [1.621, 2.231, 1.387], [7.218, 8.074, 5.064], [5.176, 1.763, 5.91], [2.478, 9.158, 10.077], [11.238, 1.104, 10.709], [9.922, 0.662, 8.441], [5.621, 1.442, 10.969], [4.633, 1.43, 8.561], [7.736, 2.143, 8.518], [3.007, 1.226, 10.687], [5.69, 6.634, 6.773], [4.638, 10.648, 9.991], [0.862, 4.512, 8.095], [5.373, 10.755, 3.991], [11.375, 9.405, 10.772], [6.504, 0.432, 1.802], [5.366, 5.5, 2.291], [10.422, 10.837, 1.426], [10.428, 4.463, 10.017], [2.628, 6.364, 9.367], [3.058, 6.841, 2.26], [0.921, 10.902, 8.865], [0.839, 2.004, 8.37], [7.752, 3.009, 5.743], [4.273, 6.263, 0.034], [0.45, 5.534, 5.606], [3.216, 4.323, 1.445], [7.121, 1.314, 4.172], [9.935, 1.269, 5.678], [10.813, 10.094, 4.116], [9.445, 1.205, 2.866], [1.825, 11.085, 1.069], [1.282, 4.136, 3.22], [8.308, 10.887, 6.655], [10.309, 6.49, 3.746], [4.736, 8.048, 9.584], [1.722, 9.699, 5.608], [3.592, 9.596, 7.753], [3.046, 3.351, 7.441], [7.604, 10.858, 9.075], [8.632, 1.035, 10.874], [3.164, 9.236, 3.271]], "Si": [[6.704, 11.391, 3.319], [4.191, 6.563, 9.887], [0.985, 9.44, 9.573], [7.792, 9.836, 7.818], [10.628, 4.422, 0.21], [6.311, 2.477, 5.098], [0.13, 0.839, 9.163], [2.59, 1.042, 0.853], [2.131, 8.051, 2.771], [5.524, 1.57, 1.154], [1.703, 3.816, 1.724], [4.448, 0.851, 9.996], [4.678, 9.292, 3.765], [0.152, 9.65, 5.449], [10.625, 4.704, 8.437], [3.965, 5.749, 1.514], [8.291, 0.9, 9.305], [6.246, 4.21, 2.681], [0.078, 6.824, 4.761], [9.757, 0.158, 6.791], [1.495, 3.111, 7.373], [3.898, 9.407, 9.306], [6.066, 5.396, 7.79], [6.063, 8.068, 6.16]], "Ti": [[9.069, 5.963, 2.506], [9.99, 1.234, 0.644], [9.134, 2.286, 4.394], [1.482, 6.47, 8.012]]}}, "structure_relaxed_by_dft": {"cubic_cell_side_angstrom": 11.385, "positions_angstrom": {"Al": [[0.448, 3.979, 4.701], [9.688, 10.835, 3.018], [2.998, 8.811, 6.359], [7.319, 8.467, 3.358], [10.374, 7.952, 7.647], [0.502, 9.934, 0.918], [7.974, 3.562, 7.472], [4.575, 2.57, 7.306]], "O": [[10.659, 6.29, 8.079], [0.789, 4.558, 0.588], [0.984, 2.852, 5.876], [10.862, 10.407, 6.707], [9.741, 3.73, 7.504], [8.925, 8.736, 8.042], [6.075, 3.022, 1.59], [1.343, 7.493, 4.096], [7.805, 4.638, 2.834], [5.77, 3.877, 7.194], [0.998, 8.53, 1.774], [7.633, 5.239, 7.982], [8.252, 7.52, 2.292], [4.592, 8.623, 5.359], [10.95, 8.037, 5.859], [7.942, 10.246, 3.31], [5.746, 3.616, 4.103], [0.601, 8.299, 8.384], [2.471, 7.16, 6.754], [6.399, 9.117, 7.313], [5.671, 8.484, 2.837], [9.789, 5.629, 0.877], [5.133, 5.505, 9.09], [10.167, 3.61, 4.2], [10.057, 3.023, 0.851], [4.02, 1.209, 1.646], [1.613, 2.216, 1.391], [7.198, 8.049, 5.044], [5.158, 1.743, 5.885], [2.477, 9.126, 10.065], [11.223, 1.103, 10.703], [9.9, 0.658, 8.444], [5.614, 1.459, 10.928], [4.625, 1.401, 8.527], [7.719, 2.143, 8.509], [2.995, 1.225, 10.654], [5.658, 6.615, 6.754], [4.636, 10.617, 9.997], [0.86, 4.502, 8.064], [5.349, 10.746, 3.971], [11.34, 9.376, 10.742], [6.5, 0.432, 1.782], [5.362, 5.5, 2.293], [10.402, 10.814, 1.425], [10.409, 4.431, 9.986], [2.616, 6.341, 9.34], [3.038, 6.808, 2.269], [0.933, 10.88, 8.85], [0.833, 2.006, 8.355], [7.744, 2.989, 5.737], [4.261, 6.263, 0.039], [0.452, 5.513, 5.602], [3.226, 4.297, 1.441], [7.112, 1.316, 4.155], [9.936, 1.273, 5.685], [10.771, 10.065, 4.113], [9.426, 1.199, 2.87], [1.825, 11.042, 1.054], [1.267, 4.139, 3.202], [8.278, 10.88, 6.645], [10.258, 6.471, 3.757], [4.729, 8.018, 9.54], [1.716, 9.686, 5.6], [3.585, 9.603, 7.743], [3.049, 3.344, 7.43], [7.58, 10.835, 9.071], [8.614, 1.044, 10.873], [3.139, 9.216, 3.259]], "Si": [[6.689, 11.37, 3.303], [4.18, 6.537, 9.861], [0.987, 9.412, 9.551], [7.762, 9.819, 7.805], [10.615, 4.416, 0.205], [6.3, 2.469, 5.09], [0.135, 0.839, 9.155], [2.583, 1.031, 0.849], [2.111, 8.024, 2.764], [5.521, 1.575, 1.141], [1.706, 3.803, 1.713], [4.439, 0.845, 9.971], [4.652, 9.279, 3.752], [0.147, 9.628, 5.443], [10.599, 4.689, 8.408], [3.96, 5.734, 1.517], [8.265, 0.903, 9.306], [6.246, 4.211, 2.679], [0.064, 6.803, 4.761], [9.736, 0.16, 6.793], [1.497, 3.101, 7.355], [3.895, 9.385, 9.293], [6.048, 5.377, 7.766], [6.039, 8.05, 6.14]], "Ti": [[9.047, 5.975, 2.477], [9.977, 1.239, 0.663], [9.122, 2.274, 4.4], [1.48, 6.459, 7.983]]}}, "run_times": ["melt and quench on the learned potential PET-MAD-S 1.6 (with VASP's single points, to correct its pressure), 6 runs (96 to 104 atoms): 5,866 to 7,582 s each on 4 vCPUs (AMD EPYC).", "r²SCAN+rVV10 relaxation in VASP, 6 runs (96 to 104 atoms): 248 to 1,477 s each on 16 vCPUs (AMD EPYC, Intel Xeon).", "r²SCAN response to a field in VASP, 4 runs (101 to 104 atoms): 1,064 to 2,141 s each on 16 vCPUs (AMD EPYC, Intel Xeon).", "r²SCAN response to a field in VASP (again, by damped steps, as the Born charges had missed their sum rule), 4 runs (101 to 104 atoms): 1,565 to 2,637 s each on 16 vCPUs (AMD EPYC, Intel Xeon).", "r²SCAN+rVV10 force constants in VASP, 4 runs (101 to 104 atoms): 696 to 888 s each on 16 vCPUs (AMD EPYC, Intel Xeon).", "r²SCAN+rVV10 elastic constants in VASP, 6 runs (96 to 104 atoms): 738 to 1,617 s each on 16 vCPUs (AMD EPYC, Intel Xeon).", "HSE06 levels in VASP, 4 runs (101 to 104 atoms): 206 to 272 s each on 16 vCPUs (AMD EPYC, Intel Xeon).", "r²SCAN optical spectrum in VASP, 4 runs (101 to 104 atoms): 499 to 937 s each on 16 vCPUs (AMD EPYC, Intel Xeon)."]}